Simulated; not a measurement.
{"film": "amorphous In–Ga–Zn oxide (In:Ga:Zn = 1:3:6)", "defect": "one added H", "method": "Plane-wave PAW DFT in VASP 6.6.1, with the potentials In_d, Ga_d_GW, Zn, O and H, at 450 eV, in a periodic amorphous cell of about 72 metal atoms, made self-consistent at the one k-point (¼, ¼, ¼). Each run begins with a rough one in PBEsol, which in a charged cell gives a BRMIX warning, as it starts from neutral atoms. Every run is a single point at a structure that r²SCAN relaxed in our DFT code, in a cell that a learned potential had quenched. A defect's structure is a minimum from a search about one site. It needn't be the lowest there, nor its charge the stable one. The cell has one defect for about 100 O, and a uniform background cancels any charge. Its O are matched to the perfect film's by the least movement, which also names any vacant site, and a distance from the defect is from the nearest of that site and its H. r²SCAN and LAK are meta-GGAs, and HSE06 is a screened hybrid. A quadrupole coupling, as NMR sees it, is C_Q = eQV_zz/h, where V_zz is the largest principal value in size of the electric field gradient at the nucleus, with the atoms at rest and no spin. η is that tensor's asymmetry, from 0 to 1, and near 1 the sign of C_Q means little. Q is 2.85783 for ²H, −25.58 for ¹⁷O, 772 for ¹¹⁵In, 107 for ⁷¹Ga and 122 for ⁶⁷Zn, in mb (Pyykkö, Mol. Phys. 116, 1328, 2018), the last good to 8%. The cores are frozen, so their polarisation is left out. The atoms described are any H, any hydroxyl's O, the nearest metal to any H on metal and, where electrons are trapped, the nearby metal or pair of metals whose spheres gain most s electrons in r²SCAN. Beside an H, those must also match the metals that hold the electrons in our DFT code. If that leaves no O or no metal, the most changed one is added, which is that within 4 Å whose 1s level the defect moves most, up or down. In, Ga and Zn count as bonded to O within 2.65, 2.35 and 2.5 Å, and to H within 2.45, 2.2 and 2.25, and H to O within 1.3.", "film's_making": "The film is modelled by 8 cubic, periodic and stoichiometric cells of 154 atoms, with no surface and no hydrogen of their own. A learned potential cooled each from a melt, at 10 K/ps from 1,900 to 700 K, at no pressure. r²SCAN relaxed the cells to zero pressure, though a cube keeps a shear stress of about 1 GPa, and aged them: it put a vacancy (neutral, and +2) or a proton at each O, or a hydride beside each metal atom, relaxed, undid that and relaxed again, and kept any form that was over 0.04 eV lower with no O–O or metal–metal bond. A wider search can still find lower ones. A sputtered or ALD film isn't made so, and its structure may differ.", "known_errors": "Against PySCF's r²SCAN with all electrons in 11 small molecules, the gradients at In, Ga and Zn were on average 10 to 12% too small with the usual potentials, and 2 to 4% with semicore ones, which free the next s and p shells. With either they were about 4% too small at O, and 3% too large at H. In four cells of amorphous InGaZnO₄, semicore potentials raised In's by 10%, Ga's by 9% and Zn's by 4%. No value here is corrected for that. In five defects' cells with the usual potentials, a cutoff of 600 eV or four k-points moved an element's in r²SCAN by under 1% on average. No larger cell was tried, and no second code has repeated a film.", "lab_check": "Against seven measured couplings of Zn, Ga and O in crystalline oxides and hydroxides, r²SCAN's median miss was 20%, which misses our bar of 15%, LAK's 20% and HSE06's 18%. r²SCAN's were 20 to 26% too small at three Ga, 43% at the one Zn, and up to 17% too large at three O. With semicore potentials, which we tried afterwards, its median miss was 18%. We found none at In or H, or in a film.", "series": "Quadrupole couplings: added H atoms in amorphous In–Ga–Zn oxide (In:Ga:Zn = 1:3:6)", "cell": {"name": "cell 8, site 110", "atoms_with_no_defect": "In7 Ga21 Zn42 O84", "side_Å": 12.48, "film's_density_g/cm³": 5.44}, "charge": "−1", "hydrogen_is": "H on metal", "atoms_within_4_Å_of_the_defect_or_described_below,_by_their_numbers_in_this_cell,_xyz_in_Å": "H 154: 0.00 0.00 0.00; Zn 37: 1.24 -0.43 -1.10; Zn 64: -1.66 -0.36 -0.47; Zn 54: -0.20 1.71 0.87; Zn 42: 0.40 -2.00 1.26; O 110: -1.29 1.85 -0.82; O 98: 0.84 -2.30 -0.70; O 80: -1.56 -1.69 1.15; O 128: -0.59 0.81 2.52; O 144: 1.74 1.99 0.86; O 123: 1.18 1.01 -2.33; O 81: 1.74 -0.93 2.16; Ga 24: 2.84 0.51 1.20; O 150: 3.06 -0.71 -0.27; Ga 27: -0.09 2.36 -2.10; O 131: -1.92 -1.50 -2.06; O 104: -3.31 0.38 0.34; In 6: -2.58 -0.35 2.47; Zn 60: 0.43 -0.42 3.60; In 3: -0.79 -3.38 -1.59; Zn 43: 2.75 -2.74 -0.35; Zn 49: -3.22 2.18 -0.45; O 73: -0.48 3.43 1.83", "about_this_form": ["This form came from a search for H on metal, which usually isn't the lowest at this charge: in r²SCAN a hydroxyl beside a metal–metal bond is often lower.", "The film doesn't go back once this defect is undone, so its changes include a lasting rearrangement."], "nuclei": [{"nucleus": "²H of atom 154", "is": "an H on metal", "neighbours_(and_how_many_O_each_metal_has)": "Zn at 1.71 Å (3 O), Zn at 1.76 Å (4 O), Zn at 1.93 Å (4 O); nearest O at 2.40 and 2.54 Å", "C_Q_MHz": {"r²SCAN": 0.037, "LAK": 0.037, "HSE06": 0.038}, "η": {"r²SCAN": 0.84, "LAK": 0.85, "HSE06": 0.89}}, {"nucleus": "¹⁷O of atom 110", "is": "the most changed O within 4 Å", "neighbours_(and_how_many_O_each_metal_has)": "Ga at 1.83 Å (4 O), Zn at 1.98 Å (4 O), Zn at 2.02 Å (4 O), Zn at 2.27 Å (4 O)", "from_the_defect_Å": 2.4, "in_the_perfect_film": "Ga at 1.86 Å (4 O), Zn at 2.02 Å (4 O), Zn at 2.03 Å (4 O), Zn at 2.11 Å (4 O)", "moved_from_there_Å": 0.32, "in_the_perfect_film_in_r²SCAN": {"C_Q_MHz": -2.23, "η": 0.17}, "C_Q_MHz": {"r²SCAN": 3.26, "LAK": 3.09, "HSE06": 3.34}, "η": {"r²SCAN": 0.93, "LAK": 0.94, "HSE06": 0.98}}, {"nucleus": "⁶⁷Zn of atom 37", "is": "the nearest metal to an H on metal", "neighbours": "O at 1.89, 1.95 and 2.02 Å; H at 1.71 Å; nearest metal Zn at 2.86 Å", "from_the_defect_Å": 1.71, "in_the_perfect_film": "O at 1.89, 1.93, 2.05 and 2.10 Å; nearest metal Ga at 2.79 Å", "moved_from_there_Å": 0.31, "in_the_perfect_film_in_r²SCAN": {"C_Q_MHz": 31.8, "η": 0.72}, "C_Q_MHz": {"r²SCAN": -27.0, "LAK": 27.1, "HSE06": -27.9}, "η": {"r²SCAN": 0.99, "LAK": 0.98, "HSE06": 0.96}}], "other_atoms_within_4_Å": {"columns": "the atom (and its neighbours), its distance from the defect in Å, C_Q in MHz in the perfect film in r²SCAN, the same here in r²SCAN, LAK and HSE06, and η here in r²SCAN", "rows": ["Zn 64 (4 O and 1 H, was 4 O) 1.76 20.1 -9.5 -9.5 -9.8 0.86", "Zn 54 (4 O and 1 H, was 4 O) 1.93 14.7 -7.1 -7.2 -7.4 0.40", "Zn 42 (4 O) 2.40 23.9 18.5 19.0 18.7 0.66", "O 98 (InZn3) 2.54 1.74 2.08 2.00 2.12 0.17", "O 80 (InZn3) 2.58 1.88 2.33 2.15 2.43 0.45", "O 128 (In2Zn2) 2.71 -2.89 -3.12 -3.02 -3.22 0.56", "O 144 (GaZn3) 2.78 -1.86 -3.12 -2.97 -3.27 0.04", "O 123 (GaZn2) 2.80 4.89 5.01 4.72 5.18 0.25", "O 81 (GaZn3) 2.93 1.97 2.20 2.06 2.33 0.66", "Ga 24 (5 O) 3.13 -18.7 13.4 13.7 14.0 0.60", "O 150 (InGaZn2) 3.15 -2.00 -2.42 -2.35 -2.47 0.75", "Ga 27 (4 O) 3.16 -7.1 8.3 8.4 8.6 0.64", "O 131 (InGaZn2) 3.19 1.98 2.22 2.09 2.18 0.17", "O 104 (InZn3) 3.35 -2.79 -2.55 -2.32 -2.60 0.47", "In 6 (6 O) 3.59 -191 -201 -198 -210 0.75", "Zn 60 (4 O) 3.65 33.3 34.5 35.1 34.8 0.32", "In 3 (5 O) 3.82 -378 -377 -372 -401 0.83", "Zn 43 (4 O) 3.89 -17.3 -15.9 -16.2 -16.7 0.42", "Zn 49 (4 O) 3.91 -23.9 -17.2 -17.4 -18.0 0.78", "O 73 (InGaZn2, was GaZn2) 3.92 -4.44 -3.10 -3.01 -3.22 0.24"]}, "run_times": ["r²SCAN ground state, with core levels and field gradients, in VASP, 2 runs (154 to 155 atoms): 411 to 494 s each on 16 vCPUs (AMD EPYC, Intel Xeon).", "LAK ground state, with core levels and field gradients, in VASP (155 atoms): 864 s on 16 vCPUs (AMD EPYC).", "HSE06 ground state, with core levels and field gradients, in VASP (155 atoms): 3,607 s on 16 vCPUs (AMD EPYC)."]}